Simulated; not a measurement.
{"material": "amorphous SiO₂/largely crystalline HfO₂ with an oxide layer of 50% Ba and 50% In, at 3.6×10¹⁴ cations/cm²", "family": "thinner and thicker dipole layers between amorphous silica and largely crystalline hafnia", "design": {"dopant": "Ba", "codopant": "In", "share": 50, "cations": 4}, "added_cations_1e14_per_cm2": {"Ba": 1.81, "In": 1.81}, "method": "Learned potentials made this structure. NEP89 quenched the two films, and PET-MAD relaxed them, and then, with every mass set to 25 u, melted the middle of the stack at 5000 K, held it at 3200 K for 4.5 ps, cooled it to 1400 K in 9 ps and then to 100 K, and relaxed it. r²SCAN at 500 eV (PAW, Γ point, dipole correction) then relaxed it for up to 12 steps, towards 0.12 eV/Å. Atoms tagged 0 stayed where the potentials put them, and those tagged 2 moved as one body. The undoped stacks' and crystalline oxides' values were calculated beforehand in the DFT code, with the same PAW files. A threshold shift is the vacuum step of a blank, which is the same stack with a layer of HfO₂, less this stack's. The blank's layer has as many cations as this one. What HSE06 adds to the blank is taken from a blank with eight. No cell was tested for whether bonds still join the silica to the hafnia.", "check_against_measurements": "At this dose the method failed its check. With La, Al and Y, mean shifts from the blank were 0.165 V off, where predicting no shift gives 0.166, though the three came out in the measured order. From the stack with no layer, which wasn't the check's zero, they were 0.05 V off. The measured values were interpolated or scaled from other doses, and the other elements and quantities are unchecked at this one. No measured shift was compared for Ba. No measured shift was compared for In.", "limits": "There is no silicon channel, gate metal or fixed charge, and the layer was put at the interface by hand. The potentials have no explicit long-range electrostatics. PET-MAD's energies favour large dipoles more than r²SCAN's do, so it probably exaggerates differences between layers. The slab's free faces can set its gap. The melt's height is fixed by an assumed volume for each oxide, which the added thickness mostly repeats.", "note": "This is one small glass. Its step scatters from glass to glass by 0.6 to 1.2 V, depending on the layer, so only the mean of many is a prediction. A state's shares are as the DFT code divides it among the atoms, and another division would give other shares.", "zero_of_the_shifts": "The blank only adds HfO₂ to HfO₂, which should shift nothing, yet its vacuum step lies 0.21 ± 0.05 V from that of the stack with no layer, for an unknown cause. So the zero of these shifts is unsure by about that much, and those from the blank were mostly more negative than the measured ones.", "threshold_shift_of_all_cells_V": {"mean": -0.468, "standard_error": 0.082, "cells": 128, "mean_from_the_stack_with_no_layer": -0.255}, "r2SCAN": {"vacuum_step_hafnia_less_silica_eV": -0.206, "slab_gap_eV": 3.96, "highest_filled_state_shares": {"O": 0.95, "Si": 0.0, "Hf": 0.05, "In": 0.0, "Ba": 0.0}, "lowest_empty_state_shares": {"O": 0.59, "Si": 0.06, "Hf": 0.14, "In": 0.19, "Ba": 0.02}, "threshold_shift_V": -1.023, "largest_force_left_eV_per_angstrom": 0.222, "dopants": {"Ba": {"effective_coordination_number": 5.27, "oxygen_bond_angstrom": 2.705, "share_of_its_oxygens_on_Si": 0.15, "share_of_its_oxygens_on_Hf": 0.92}, "In": {"effective_coordination_number": 5.12, "oxygen_bond_angstrom": 2.121, "share_of_its_oxygens_on_Si": 0.22, "share_of_its_oxygens_on_Hf": 0.89}}, "Si_O_Si_bridges": 44, "oxygens_on_one_Si": 8, "O_O_bonds": 0}, "structure_from_the_learned_potentials": {"cell_angstrom": [10.5, 10.5, 28.0], "elements": "O Si Si O O O Si O O O O Si O Si Si O Si Si O O O Si Si O O O O O O O O O Si O O O Si Si O O O Si O O O O Si O Si O Si O O O O Si O O Si Si O O Si Si O O Si O Si O O O Hf O O Hf O O Hf O O O Hf Hf Hf O O Hf O O Hf O O Hf O O O Hf O O O O O O Hf Hf O O O O O O O O O O O Hf Hf O O O O O O Hf Hf O O Hf O O Hf Hf Hf O O O O Hf O Hf Hf Hf O O In O O Ba In Ba O", "tags": "110111100111101011111011101101111001010000000011000001100111110010010000122122112221122122111222111111122111211212221221112122122211222221111221111111111", "positions_angstrom": [[1.585, 2.492, 9.604], [1.716, 8.051, 9.607], [0.545, 3.571, 9.069], [9.331, 1.114, 13.649], [0.118, 4.673, 10.261], [7.907, 2.581, 12.096], [2.766, 3.487, 13.444], [4.433, 6.752, 5.482], [5.133, 9.379, 5.978], [7.894, 9.176, 10.186], [4.879, 5.586, 9.736], [10.101, 6.18, 10.729], [7.392, 10.406, 12.422], [8.955, 9.348, 7.119], [4.505, 1.058, 13.294], [5.259, 4.156, 5.538], [0.12, 7.806, 13.407], [6.772, 9.316, 11.369], [1.155, 9.004, 12.781], [4.102, 1.577, 9.951], [6.063, 4.454, 12.765], [8.358, 6.497, 8.372], [2.263, 9.914, 11.986], [5.389, 1.951, 12.165], [2.943, 3.353, 11.736], [4.256, 7.725, 7.92], [8.665, 6.334, 9.968], [10.2, 6.581, 12.317], [6.817, 6.023, 8.296], [3.377, 2.041, 13.93], [6.438, 8.036, 12.278], [5.489, 0.555, 14.42], [5.475, 0.684, 9.663], [9.848, 2.943, 8.095], [9.446, 10.3, 8.333], [3.682, 10.181, 12.761], [4.066, 5.213, 5.916], [2.704, 2.097, 10.713], [5.896, 3.523, 7.949], [5.955, 1.586, 6.023], [10.474, 4.151, 5.806], [6.244, 3.152, 6.403], [1.408, 8.662, 8.156], [2.59, 8.597, 5.915], [10.284, 9.016, 6.193], [8.441, 7.936, 7.693], [6.437, 3.216, 11.826], [9.369, 0.751, 10.898], [6.064, 0.06, 6.637], [7.864, 3.404, 6.216], [1.165, 8.214, 6.623], [2.559, 4.74, 5.469], [1.379, 4.453, 7.972], [7.121, 1.099, 9.672], [1.896, 0.907, 11.497], [1.242, 4.994, 6.42], [0.971, 6.608, 6.452], [2.619, 6.676, 9.637], [8.512, 1.092, 12.272], [8.496, 0.125, 9.671], [5.424, 9.89, 10.657], [6.581, 3.86, 10.311], [9.262, 3.897, 6.88], [3.867, 6.323, 8.709], [2.511, 9.02, 10.622], [5.434, 0.229, 8.136], [4.122, 8.143, 6.322], [0.323, 7.492, 10.107], [6.134, 4.733, 9.01], [9.126, 5.378, 7.522], [7.634, 10.082, 6.48], [3.843, 5.244, 7.515], [4.13, 7.175, 17.055], [5.884, 7.506, 20.715], [5.883, 10.23, 20.521], [0.764, 7.171, 16.703], [9.384, 7.506, 20.713], [7.636, 5.02, 22.476], [4.224, 2.162, 17.314], [6.073, 1.017, 17.258], [9.386, 10.229, 20.522], [0.633, 2.579, 22.526], [9.384, 3.727, 22.103], [0.433, 2.095, 17.348], [9.546, 10.304, 15.454], [4.133, 5.02, 22.476], [9.382, 2.255, 20.713], [5.93, 4.866, 18.37], [4.133, 7.828, 22.528], [7.634, 2.578, 22.531], [9.359, 4.961, 18.298], [0.695, 6.194, 18.803], [2.379, 8.328, 17.498], [9.385, 8.976, 22.105], [0.634, 7.828, 22.528], [0.635, 10.271, 22.478], [7.584, 6.193, 18.905], [2.624, 10.119, 18.359], [1.199, 3.71, 13.736], [9.702, 3.581, 16.591], [7.615, 3.71, 18.314], [5.612, 5.857, 16.608], [5.581, 3.397, 16.401], [0.633, 5.021, 22.476], [2.385, 3.726, 22.102], [7.095, 8.092, 14.251], [0.898, 7.167, 14.655], [3.964, 1.013, 18.96], [7.634, 10.269, 22.478], [4.194, 6.26, 18.842], [3.488, 0.314, 16.596], [9.386, 4.98, 20.518], [7.22, 6.23, 14.53], [2.385, 10.229, 20.521], [5.885, 4.98, 20.52], [5.885, 2.255, 20.716], [0.952, 0.672, 18.679], [5.885, 3.727, 22.103], [7.634, 6.391, 21.002], [0.495, 3.652, 18.74], [10.358, 9.004, 16.641], [8.992, 0.918, 17.078], [2.385, 2.255, 20.713], [7.745, 3.382, 14.829], [4.134, 2.579, 22.529], [4.134, 1.14, 21.004], [6.108, 4.614, 14.819], [7.635, 7.828, 22.53], [2.383, 4.98, 20.52], [2.384, 8.976, 22.104], [2.315, 2.917, 17.103], [5.056, 8.79, 17.743], [0.633, 6.39, 21.002], [5.885, 8.977, 22.105], [0.633, 1.14, 21.003], [2.384, 7.507, 20.712], [4.134, 10.27, 22.479], [0.48, 1.276, 15.507], [9.258, 8.587, 13.9], [2.293, 4.635, 18.416], [5.193, 8.161, 15.08], [7.633, 1.141, 21.004], [4.134, 6.391, 21.002], [5.394, 9.999, 16.147], [3.784, 4.639, 13.998], [2.44, 5.849, 16.786], [9.941, 3.047, 14.526], [4.216, 3.728, 18.641], [9.462, 6.373, 16.917], [8.09, 8.747, 18.303], [7.558, 2.385, 16.703], [4.182, 6.48, 12.303], [7.508, 9.492, 15.715]]}, "structure_after_r2SCAN": {"cell_angstrom": [10.5, 10.5, 28.0], "elements": "O Si Si O O O Si O O O O Si O Si Si O Si Si O O O Si Si O O O O O O O O O Si O O O Si Si O O O Si O O O O Si O Si O Si O O O O Si O O Si Si O O Si Si O O Si O Si O O O Hf O O Hf O O Hf O O O Hf Hf Hf O O Hf O O Hf O O Hf O O O Hf O O O O O O Hf Hf O O O O O O O O O O O Hf Hf O O O O O O Hf Hf O O Hf O O Hf Hf Hf O O O O Hf O Hf Hf Hf O O In O O Ba In Ba O", "tags": "110111100111101011111011101101111001010000000011000001100111110010010000122122112221122122111222111111122111211212221221112122122211222221111221111111111", "positions_angstrom": [[1.526, 2.381, 9.472], [1.754, 8.051, 9.584], [0.545, 3.571, 9.069], [9.557, 0.89, 13.625], [0.162, 4.653, 10.25], [8.027, 2.41, 12.08], [2.869, 3.55, 13.018], [4.433, 6.752, 5.482], [5.133, 9.379, 5.978], [7.97, 9.123, 10.11], [4.886, 5.581, 9.721], [10.182, 6.168, 10.69], [7.568, 10.202, 12.433], [8.955, 9.348, 7.119], [4.633, 1.108, 13.125], [5.259, 4.156, 5.538], [0.477, 7.651, 13.304], [6.886, 9.204, 11.311], [1.423, 8.886, 12.66], [4.062, 1.386, 9.843], [6.296, 4.173, 12.977], [8.358, 6.497, 8.372], [2.396, 9.916, 11.866], [5.522, 1.848, 11.898], [3.07, 3.303, 11.374], [4.256, 7.725, 7.92], [8.73, 6.326, 9.957], [10.434, 6.462, 12.273], [6.817, 6.023, 8.296], [3.575, 2.192, 13.659], [6.656, 7.864, 12.153], [5.65, 0.611, 14.233], [5.513, 0.613, 9.683], [9.848, 2.943, 8.095], [9.446, 10.3, 8.333], [3.796, 10.222, 12.654], [4.066, 5.213, 5.916], [2.693, 1.997, 10.521], [5.896, 3.523, 7.949], [5.955, 1.586, 6.023], [10.474, 4.151, 5.806], [6.244, 3.152, 6.403], [1.408, 8.662, 8.156], [2.59, 8.597, 5.915], [10.284, 9.016, 6.193], [8.441, 7.936, 7.693], [6.594, 3.126, 11.794], [9.459, 0.647, 10.88], [6.064, 0.06, 6.637], [7.864, 3.404, 6.216], [1.165, 8.214, 6.623], [2.559, 4.74, 5.469], [1.379, 4.453, 7.972], [7.16, 1.048, 9.669], [1.904, 0.876, 11.426], [1.242, 4.994, 6.42], [0.971, 6.608, 6.452], [2.594, 6.651, 9.601], [8.665, 0.94, 12.297], [8.537, 0.101, 9.664], [5.523, 9.788, 10.65], [6.667, 3.906, 10.338], [9.262, 3.897, 6.88], [3.867, 6.323, 8.709], [2.64, 9.051, 10.49], [5.434, 0.229, 8.136], [4.122, 8.143, 6.322], [0.352, 7.536, 10.119], [6.134, 4.733, 9.01], [9.126, 5.378, 7.522], [7.634, 10.082, 6.48], [3.843, 5.244, 7.515], [4.776, 7.042, 16.837], [6.727, 7.323, 20.524], [6.726, 10.046, 20.33], [1.389, 6.943, 16.511], [10.226, 7.322, 20.522], [8.478, 4.836, 22.285], [4.972, 2.078, 17.211], [6.68, 0.876, 16.898], [10.229, 10.046, 20.33], [1.476, 2.396, 22.335], [10.226, 3.544, 21.912], [1.431, 1.868, 17.119], [10.018, 10.04, 15.408], [4.976, 4.837, 22.285], [10.224, 2.072, 20.522], [6.706, 4.762, 18.193], [4.976, 7.645, 22.337], [8.476, 2.395, 22.34], [10.148, 4.629, 18.154], [1.478, 6.013, 18.596], [2.98, 8.197, 17.185], [10.228, 8.793, 21.914], [1.477, 7.645, 22.336], [1.477, 10.087, 22.287], [8.412, 6.02, 18.692], [3.513, 9.862, 18.199], [1.282, 3.551, 13.25], [10.372, 3.071, 16.581], [8.345, 3.509, 18.247], [6.42, 5.858, 16.448], [6.369, 3.389, 16.403], [1.475, 4.837, 22.285], [3.227, 3.543, 21.911], [7.577, 7.977, 14.008], [1.43, 7.053, 14.436], [4.803, 0.86, 18.78], [8.476, 10.086, 22.287], [4.98, 6.154, 18.636], [4.01, 0.316, 16.452], [10.228, 4.796, 20.327], [8.006, 6.167, 14.28], [3.227, 10.046, 20.33], [6.727, 4.797, 20.329], [6.727, 2.072, 20.524], [1.811, 0.487, 18.478], [6.727, 3.543, 21.912], [8.476, 6.208, 20.811], [1.36, 3.427, 18.54], [10.728, 8.602, 16.518], [9.47, 0.488, 17.051], [3.227, 2.071, 20.522], [8.468, 3.259, 14.794], [4.977, 2.396, 22.338], [4.976, 0.956, 20.813], [7.023, 4.55, 14.791], [8.477, 7.645, 22.339], [3.226, 4.797, 20.328], [3.227, 8.793, 21.912], [3.129, 2.895, 16.809], [5.461, 8.818, 17.558], [1.476, 6.207, 20.811], [6.727, 8.793, 21.914], [1.475, 0.957, 20.812], [3.226, 7.323, 20.52], [4.976, 10.087, 22.288], [1.002, 0.952, 15.339], [9.655, 8.457, 13.809], [3.068, 4.528, 18.228], [5.614, 8.003, 14.896], [8.476, 0.957, 20.813], [4.976, 6.208, 20.811], [5.852, 9.924, 15.839], [3.598, 4.866, 13.465], [3.208, 5.723, 16.556], [10.467, 2.718, 14.436], [4.957, 3.614, 18.528], [10.326, 5.767, 16.586], [8.467, 8.68, 18.236], [8.304, 2.162, 16.673], [4.128, 6.932, 12.573], [7.884, 9.35, 15.487]]}, "run_times": ["melt and quench of 2 cells with the learned potential PET-MAD, 64 runs (153 atoms): 2,117 to 4,718 s each on 4 vCPUs (AMD EPYC, Intel Xeon).", "r²SCAN relaxation, 128 runs (153 atoms): 93 to 873 s each on 16 vCPUs (AMD EPYC, Intel Xeon).", "HSE06 single point, 4 runs (153 atoms): 339 to 853 s each on 16 vCPUs (AMD EPYC, Intel Xeon)."]}